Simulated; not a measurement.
{"material": "amorphous Ge₂₆As₁₉Sn₅Te₅₀", "nominal_atomic_percent": {"As": 19.0, "Ge": 26.0, "Sn": 5.0, "Te": 50.0}, "how_its_cells_were_made": "A learned potential (a NEP) cooled 6 melts of about 100 atoms (starting temperature 1200 K) at 0.7 K/ps, under 0.3 GPa, and another, PET-MAD, annealed them. VASP, in r²SCAN+rVV10 without spin, then relaxed each glass's atoms and volume at 0 K. The melts were cooled under a load, which was chosen to bring six trial glasses near their measured densities. So fast a quench leaves more disorder than a real glass has, and the composition may really crystallise or unmix.", "cell": "Number 5 of 6. One cell's values scatter about the glass's.", "atoms_in_the_cell": {"As": 18, "Ge": 25, "Sn": 5, "Te": 48}, "structure": {"method": "A learned potential's quench, last relaxed in r²SCAN+rVV10 by our DFT code.", "cubic_cell_side_angstrom": 14.635, "positions_angstrom": {"As": [[3.76, 11.75, 10.03], [7.5, 5.3, 12.44], [9.48, 10.51, 1.99], [4.18, 5.43, 7.81], [8.34, 4.25, 3.84], [7.51, 4.05, 6.16], [11.66, 0.55, 13.94], [5.75, 12.24, 0.98], [11.98, 11.11, 8.59], [2.61, 10.83, 13.68], [11.92, 11.01, 6.15], [4.02, 5.08, 3.86], [11.28, 12.21, 2.18], [4.29, 3.53, 10.85], [1.93, 12.09, 11.66], [13.42, 9.11, 6.36], [11.14, 0.49, 11.51], [7.73, 6.51, 3.03]], "Ge": [[11.69, 4.07, 1.84], [4.21, 0.26, 13.14], [9.99, 14.19, 6.67], [13.1, 3.97, 5.59], [5.07, 11.12, 13.47], [3.92, 10.39, 4.43], [12.64, 10.76, 0.73], [3.54, 2.78, 4.7], [5.85, 3.84, 8.85], [10.07, 4.96, 9.23], [5.04, 5.16, 12.52], [9.56, 10.85, 11.19], [2.5, 8.43, 13.2], [9.5, 1.76, 14.19], [1.84, 3.52, 12.74], [5.5, 5.4, 5.77], [4.72, 13.32, 6.48], [0.5, 10.71, 10.2], [6.12, 9.08, 12.38], [7.01, 1.65, 5.73], [14.24, 3.01, 3.65], [10.25, 13.37, 0.25], [13.29, 5.43, 0.41], [12.44, 2.26, 7.3], [13.48, 9.81, 11.75]], "Sn": [[3.6, 4.36, 0.09], [13.99, 7.59, 4.1], [12.6, 2.71, 11.22], [13.27, 7.33, 8.49], [1.19, 10.49, 6.63]], "Te": [[10.03, 2.43, 8.41], [1.48, 1.31, 4.11], [11.43, 5.22, 11.41], [11.16, 5.18, 4.25], [0.2, 9.88, 1.88], [7.31, 9.91, 10.22], [4.22, 7.49, 11.33], [2.35, 8.3, 4.88], [8.64, 11.95, 13.39], [5.04, 9.94, 2.05], [12.65, 14.56, 6.13], [14.62, 7.79, 12.95], [0.14, 12.03, 3.65], [12.41, 1.63, 2.45], [9.21, 0.96, 4.49], [14.35, 2.59, 9.03], [3.56, 13.75, 0.78], [9.48, 9.97, 6.11], [9.45, 4.22, 0.46], [5.53, 13.05, 11.63], [1.93, 0.95, 12.08], [14.11, 12.63, 8.69], [5.9, 2.19, 13.47], [2.8, 12.77, 4.14], [10.4, 8.76, 3.68], [2.94, 7.15, 0.75], [5.99, 4.56, 2.22], [13.2, 12.0, 13.15], [8.87, 12.61, 4.83], [10.93, 8.78, 0.49], [7.72, 7.57, 13.77], [0.65, 4.91, 2.14], [14.0, 3.1, 13.71], [8.17, 0.13, 1.1], [6.57, 7.65, 5.06], [3.22, 3.02, 7.29], [5.33, 1.1, 3.84], [5.32, 10.7, 6.65], [11.16, 8.75, 11.26], [7.65, 5.87, 9.87], [6.7, 0.09, 7.78], [9.9, 12.59, 9.2], [1.78, 8.85, 8.98], [0.21, 5.7, 6.46], [1.98, 4.93, 10.49], [8.66, 1.52, 11.73], [10.61, 6.67, 7.41], [2.94, 13.64, 8.5]]}}, "density": {"method": "The volume that VASP's r²SCAN+rVV10 gave after the learned potential's quench.", "known_error": "It was about 4% under the measured density in 32 chalcogenide glasses and films.", "g_per_cm3": 5.24}, "thermal_conductivity": {"method": "Calculated by the harmonic theory of Allen and Feldman, in r²SCAN+rVV10 without spin, by our plane-wave PAW DFT code. That relaxed the cell's atoms again at its volume, to 0.003 eV/Å, and found its force constants by perturbation theory, at 300 eV and Γ. They were interpolated to 4×4×4 wavevectors, with the long-ranged forces of the Born charges. A mode's diffusivity sums its couplings to the others by the heat flux, and we gave that sum's delta function a Gaussian's standard deviation of 0.33 meV, which is four spacings of the lower half of the modes. The modes have Bose–Einstein statistics, and the structure is frozen at every temperature. Anharmonicity, the long free paths of sound waves, any electrons' heat and a film's interfaces are left out.", "known_error": "It usually reads low, and it failed its check on changes. For about 35 chalcogenide glasses and films at room temperature, it gave a median of about 0.75 of the measured value, and 0.6 to 1.15 for eight in ten. Most bulk selenides read about 0.7, as did Ge₂Sb₂Te₅, the best-measured film, while one laboratory's films and two Te-rich glasses mostly read high. It followed the changes among bulk Ge–Ga–Se glasses, but among like tellurides it did worse than assuming none. Other temperatures are unchecked, and many such glasses soften or crystallise below 600 K.", "at_300_k_w_per_m_k": 0.131, "along_x_y_and_z_at_300_k_w_per_m_k": [0.138, 0.121, 0.135], "by_temperature_w_per_m_k": {"100 K": 0.123, "150 K": 0.128, "200 K": 0.13, "250 K": 0.131, "300 K": 0.131, "400 K": 0.132, "500 K": 0.132, "600 K": 0.132}}, "dielectric_response": {"method": "Perturbation theory in r²SCAN+rVV10 by our DFT code, on one shifted k-point, with the ions' part from the harmonic modes at Γ. One soft mode can dominate that part in a cell.", "known_error": "These weren't checked against measurements, and defect levels in a quenched cell's gap can inflate them. In 99 chalcogenide cells the electronic constant was a median 6% above that of a method in VASP, and the static one 9%. In this cell, the program warned that the k-points may be too few for this response.", "electronic_dielectric_constant": 15.2, "static_dielectric_constant": 24.2, "mean_born_charges_e": {"As": 0.18, "Ge": 1.8, "Sn": 2.63, "Te": -1.28}}, "run_times": ["r²SCAN+rVV10 relaxation, perturbation theory with a field and Allen–Feldman sums in our DFT code (96 atoms): 1,085 s on 16 vCPUs (AMD EPYC)."]}